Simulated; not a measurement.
{"formula": "Na2SO4·8H2O", "space_group": "P-1", "property": "surface energy and band edges", "of": {"face": "(1 1 1)", "termination": "half a plane of O2H2, with NaH2 at 0.23 Å beneath it as cut"}, "method": {"name": "r²SCAN+rVV10 on a slab, with HSE06 for the band edges that are marked so", "program": "dft", "known_error": "In our tests on ten faces, ionisation energies were on average 0.4 eV off in HSE06 and 0.8 in r²SCAN, and up to 1.1 and 1.7 too low (MgO), and seven faces' affinities 0.3 and 0.4 eV off on average, and up to 0.9 and 1.2; the surface energy is untested."}, "notes": ["The band edges are the crystal's own, and leave out the face's states in the gap.", "Layers, chains or molecules can stay where the learned potential left them, with forces under the limit, so the outer atoms' moves are unsure.", "The cut leaves half of one plane on each side, and a face that ends in a whole plane can have very different values.", "The cut breaks 7.6 Na–O (2.39 to 2.55 Å) and 1.9 H–O (0.98 Å) bonds per nm², besides 5.7 H···O (1.79 to 1.89 Å) hydrogen bonds, for the two new faces together.", "The slab is bare and stoichiometric. A learned potential (PET-OMat) chose its cut and starting positions, from which r²SCAN+rVV10 relaxed it, with its middle held. A reconstruction may have been missed.", "The remaining notes are on the crystal's structure and ground state.", "The gap in r²SCAN+rVV10 is typically 20 to 30% too narrow, by our tests."], "caution": "Some of these results are doubtful; see the notes after them.", "values": {"surface_energy_J_per_m2": 0.36, "ionisation_energy_eV": 7.36, "electron_affinity_eV": 1.46, "ionisation_energy_hse06_eV": 8.23, "electron_affinity_hse06_eV": 1.02, "gap_at_face_eV": 5.33, "filled_surface_states_above_valence_top_eV": 0.57, "tensile_surface_stress_averaged_over_directions_N_per_m": 0.2, "outer_atoms_move_out_from_slab_middle_A": {"H": -0.22, "O": -0.26}}, "structure": {"cell": {"a": 7.857, "b": 8.042, "c": 8.196, "alpha": 85.75, "beta": 85.96, "gamma": 88.37}, "sites": [["Na", "1a", 0, 0, 0], ["Na", "1f", 0.5, 0, 0.5], ["Na", "2i", 0.1353, 0.5915, 0.8183], ["H", "2i", 0.0567, 0.6631, 0.508], ["H", "2i", 0.1132, 0.4024, 0.4046], ["H", "2i", 0.1252, 0.2526, 0.7129], ["H", "2i", 0.1369, 0.1176, 0.456], ["H", "2i", 0.1661, 0.9219, 0.6911], ["H", "2i", 0.1681, 0.9443, 0.391], ["H", "2i", 0.2034, 0.3094, 0.1012], ["H", "2i", 0.2502, 0.2409, 0.9345], ["H", "2i", 0.3021, 0.9147, 0.8178], ["H", "2i", 0.3084, 0.3097, 0.6407], ["H", "2i", 0.4003, 0.0918, 0.1501], ["H", "2i", 0.4178, 0.6605, 0.454], ["H", "2i", 0.4419, 0.6507, 0.9153], ["H", "2i", 0.4643, 0.9092, 0.1698], ["H", "2i", 0.4896, 0.3307, 0.3867], ["H", "2i", 0.4935, 0.4835, 0.8376], ["S", "2i", 0.2124, 0.6688, 0.204], ["O", "2i", 0.0323, 0.3116, 0.4069], ["O", "2i", 0.1075, 0.8236, 0.2147], ["O", "2i", 0.1322, 0.5499, 0.1059], ["O", "2i", 0.1837, 0.8838, 0.805], ["O", "2i", 0.1962, 0.0104, 0.48], ["O", "2i", 0.2199, 0.3226, 0.7305], ["O", "2i", 0.2286, 0.5909, 0.374], ["O", "2i", 0.2284, 0.2048, 0.0512], ["O", "2i", 0.3866, 0.7077, 0.1301], ["O", "2i", 0.4413, 0.5938, 0.8144], ["O", "2i", 0.4843, 0.2895, 0.5027], ["O", "2i", 0.4884, 0.0206, 0.2009]], "relaxed_in": "r²SCAN+rVV10", "starting_structure": "a calculated one from the Materials Project", "slab": {"atoms": 310, "thickness_A": 24.5, "surface_cell": {"a": 10.95, "b": 11.08, "gamma": 119.8}}}, "ground_state": {"method": "r²SCAN+rVV10", "program": "dft", "energy_above_hull_meV_per_atom": 0, "magnetic_order": "none"}, "notes_on_the_results": {"notes": ["Relaxing forms new H–O bonds of 0.97 Å in place of severed ones.", "It moves H atoms by up to 2.3 Å, so the values are of a face that has rearranged, and may no longer end as it was cut."]}, "run_times": {"this_property": ["The learned potential PET-OMat, first guess at the structure, which DFT may not use (62 atoms): 19 s on 4 vCPUs (AMD EPYC).", "The learned potential PET-OMat, screening and relaxations of candidate slabs, 5 runs: from 5.5 min (at most 128 atoms, 1 face) to 22 min (at most 128 atoms, 9 faces) on 16 vCPUs, summing to 60 min.", "r²SCAN+rVV10 relaxation in a fixed cell, 3 runs (cell with vacuum, 9 steps): from 48 s (124 atoms, 6 k-points) to 4.0 min (310 atoms, 4 k-points) on 16 vCPUs (AMD EPYC), summing to 6.4 min.", "r²SCAN+rVV10 single point, 18 runs: from 8 s (62 atoms, 3×3×3 k-mesh) to 9.2 min (186 atoms, 49 k-points, cell with vacuum) on 16 vCPUs, summing to 39 min.", "r²SCAN+rVV10 single point with band energies, 3 runs: from 7 s (62 atoms, 16 k-points, bands at 1 k-point) to 4.4 min (310 atoms, 4 k-points, bands at 14 k-points, cell with vacuum) on 16 vCPUs (AMD EPYC), summing to 4.6 min.", "HSE06 single point with band energies (62 atoms, 12 k-points, bands at 2 k-points): 23 s on 16 vCPUs (AMD EPYC).", "HSE06 single point (186 atoms, 4 k-points, cell with vacuum): 3.9 min on 16 vCPUs (AMD EPYC).", "Together these used 31 vCPU-hours.", "These runs were for 6 cuts of its faces together."]}}